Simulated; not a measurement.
{"material": "amorphous Ge₂₅Si₆Te₄₁Se₂₈", "family": "selector and phase-change alloys", "design": {"base": "Te", "second": "Se", "second_percent": 28, "third": "Ge", "third_percent": 25, "fourth": "Si", "fourth_percent": 6}, "nominal_atomic_percent": {"Ge": 25.0, "Se": 28.0, "Si": 6.0, "Te": 41.0}, "method": "A learned potential (a NEP) cooled 6 melts of about 100 atoms (starting temperature 1200 K) at 0.7 K/ps, under 0.3 GPa, and another, PET-MAD, annealed them. r²SCAN+rVV10 then relaxed each glass's atoms and volume at 0 K. The melts were cooled under a load, which was chosen to bring six trial glasses near their measured densities. So fast a quench leaves more disorder than a real glass has, and the composition may really crystallise or unmix. VASP then calculated the cells in r²SCAN+rVV10 at one k-point, without spin. A cell counts as relaxed if no force is over 0.15 eV/Å. A learned potential proposes how the ions follow a strain or a field, and directions in which it slides are pinned. That can leave one cell's modulus a fifth too high. The moduli are Voigt's averages, an upper bound. Neighbours are counted within 0.4 Å of the sum of their covalent radii but not across four-membered rings, and their means are over the atoms. The mean bond length averages each kind of bond's median. The formation energy is from the elements' crystals and molecules, whose runs had their own cutoff and k-meshes, with no correction. The electrons' responses are plain r²SCAN's. The spectrum is of independent electrons on a finer mesh, with the empty bands raised by HSE06's shift. Tauc's line is fitted where α is 100,000 to 400,000 per cm. The index is at 1550 nm, from that spectrum alone. The index leaves out the defects' absorption, below the Tauc gap or under 0.25 eV in r²SCAN. A nearly gapless cell's index can be a fifth from the others'.", "check_against_measurements": {"summary": "Against measurements on chalcogenide films and glasses, this method's mean error, and its root-mean-square error in a change, were: density 3% low and 4% (32 cases, and 1 with no value); Young's modulus 14% low and 20% (32 cases); index 7% high and 11% (18 cases); dielectric constant κ 4% high and 24% (8 cases, and 2 with no value); Tauc gap 22% low and 29% (27 cases). Over amorphous materials of all sorts, they were 1% high and 2% for 50 bond lengths, and 1% high and 13% for 53 coordination numbers. Between like materials the Tauc gap did no better than predicting no change. There were too few cases to judge dielectric constant κ. No formation energy or thermal conductivity was compared.", "properties": {"density": {"bar": "met", "least_change_taken_as_resolved": "10%"}, "Young's modulus": {"bar": "missed, with an error in a change of 20%, against a bar of 13% and 44% for predicting no change", "least_change_taken_as_resolved": "22%"}, "refractive index": {"bar": "missed, with an error in a change of 11%, against a bar of 3.5% and 22% for predicting no change", "least_change_taken_as_resolved": "13%"}, "mean bond length": {"bar": "missed, with an error in a change of 2.7% among films, against a bar of 2% and 22% for predicting no change", "least_change_taken_as_resolved": "4%"}, "mean coordination number": {"bar": "missed, with an error in a change of 13% (15% among films), against a bar of 10% and 69% for predicting no change", "least_change_taken_as_resolved": "17%"}}, "failed": {"Tauc gap, between like materials": "an error in a change of 29%, against a bar of 9% and 24% for predicting no change"}}, "remarks": ["Tauc's line is fitted to the cells' mean r²SCAN spectrum of independent electrons, raised by that much, where α is 100,000 to 400,000 cm⁻¹."], "density_g_per_cm3": {"mean": 4.803, "standard_error": 0.04, "cells": 6}, "youngs_modulus_gpa": {"mean": 19.929, "standard_error": 0.879, "cells": 6}, "refractive_index": {"mean": 3.348, "standard_error": 0.06, "cells": 4}, "static_dielectric_constant": {"mean": 13.698, "standard_error": 0.026, "cells": 2}, "tauc_gap_ev": {"mean": 0.883, "standard_error": 0.058, "cells": 4}, "mean_coordination": {"mean": 2.643, "standard_error": 0.016, "cells": 6}, "mean_bond_length_angstrom": {"mean": 2.53, "standard_error": 0.002, "cells": 6}, "formation_energy_ev_per_atom": {"mean": -0.08, "standard_error": 0.002, "cells": 6}, "reuss_lower_bound_on_youngs_modulus_gpa": 17.673, "neighbours": {"Ge": {"Ge": {"number": 0.293, "median_distance_angstrom": 2.517}, "Se": {"number": 1.467, "median_distance_angstrom": 2.398}, "Te": {"number": 2.02, "median_distance_angstrom": 2.627}}, "Se": {"Ge": {"number": 1.31, "median_distance_angstrom": 2.398}, "Si": {"number": 0.643, "median_distance_angstrom": 2.286}, "Te": {"number": 0.06, "median_distance_angstrom": 2.574}}, "Si": {"Se": {"number": 3.0, "median_distance_angstrom": 2.286}, "Te": {"number": 1.0, "median_distance_angstrom": 2.545}}, "Te": {"Ge": {"number": 1.232, "median_distance_angstrom": 2.627}, "Se": {"number": 0.041, "median_distance_angstrom": 2.574}, "Si": {"number": 0.146, "median_distance_angstrom": 2.545}, "Te": {"number": 0.764, "median_distance_angstrom": 2.797}}}, "spectrum": {"note": "Near and below the gap it includes the defect states that so fast a quench leaves.", "photon_energy_ev": [0.4, 0.9, 1.4, 1.9, 2.4, 2.9, 3.4, 3.9], "epsilon_2": [0.0, 0.181, 3.759, 6.301, 8.467, 9.03, 8.943, 9.0]}, "notes_on_the_results": {"remarks": ["Cell 1 gave no response to a field. Its ε∞ was very uneven or far too large, as a level in the gap can make it, and is left out.", "Cell 3 gave no response to a field. Its ε∞ was very uneven or far too large, as a level in the gap can make it, and is left out.", "HSE06's highest filled and lowest empty levels at Γ, which may be a defect's, lie 0.94, 0.97, 1.14, 1.05 eV apart in the cells. It puts the six levels on each side of the gap 0.40 eV further apart, on average, than r²SCAN does.", "The cells' own indices are 3.518, 3.287, 3.327, 3.256, and those cells' mean density is 4.766 g/cm³."]}, "run_times": ["melt and quench on a learned NEP in LAMMPS, and an anneal on PET-MAD-S 1.6, 6 runs (100 atoms): 1,037 to 1,183 s each on 4 vCPUs (AMD EPYC).", "r²SCAN+rVV10 relaxation in VASP, 6 runs (100 atoms): 692 to 1,459 s each on 16 vCPUs (AMD EPYC, Intel Xeon).", "r²SCAN response to a field in VASP, 4 runs (100 atoms): 2,112 to 3,708 s each on 16 vCPUs (AMD EPYC).", "r²SCAN+rVV10 force constants in VASP, 4 runs (100 atoms): 742 to 904 s each on 16 vCPUs (AMD EPYC).", "r²SCAN+rVV10 elastic constants in VASP, 6 runs (100 atoms): 813 to 1,471 s each on 16 vCPUs (AMD EPYC, Intel Xeon).", "HSE06 levels in VASP, 4 runs (100 atoms): 189 to 248 s each on 16 vCPUs (AMD EPYC, Intel Xeon).", "r²SCAN optical spectrum in VASP, 4 runs (100 atoms): 573 to 867 s each on 16 vCPUs (AMD EPYC, Intel Xeon)."]}